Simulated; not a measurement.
{"title": "Electromigration: the electrons' wind on dissolved Al as it jumps into a vacancy of Ta", "method": "Plane-wave PAW DFT, at 570 eV with a Fermi–Dirac smearing of 0.1 eV and no spin–orbit coupling, in a cell of 64 sites at the cold lattice. r²SCAN relaxed this named jump's ends, from shaken starts, and its path, by a nudged elastic band of five images, and searched its start and top for lower electronic states. Other routes through the crystal weren't searched here. On a spline through that band, and with no further relaxation, 11 images (half of them by symmetry) gave self-consistent Hamiltonians on 5×5×5 k-points, which the program projected on s, p and d orbitals on 2×2×2. The highest energy is that of a parabola through the top three. The wind is from our own script, and not from that program. It sets each Hamiltonian into the infinite crystal, solves for the scattered waves at the Fermi level (broadened by 0.06 eV) to all orders, fills them as a current would with one relaxation time for all, and sums their work on the atom and its yielding neighbours. Between images it interpolates the Hamiltonians by a cubic, and takes more points of that wherever the force peaks. PBEsol, RPBE and LAK take the same path, scaled to each one's own volume of the crystal, and start from the same spin state. This is a jump in the bulk, whereas atoms in a thin line mostly move along its boundaries and faces. LAK's energies aren't given.", "our tests": "From cells of 64 sites to ones of 108 or 125, r²SCAN's K changed by 1 to 11% for the own atoms of Al, Cu and Mo, by 9 µΩ·cm (over half of a value near zero) for Rh's, and by 40% for Ni in NiAl. From about 100 sites to twice as many, it changed by 7% for that jump and by 4% for one of Al in CuAl2. Twice as many images changed it by 2% or less for Mn in Cu and Nb in Al3Nb, by 3 and 12 µΩ·cm (17% and nearly all, of values near zero) for Ir in IrAl and Rh in RhSi, and by 6 to 48% for Co in Cu, Rh, Ir, W and Co2Si, whose electronic state seems to switch on the way. A band of 11 images changed it by at most 5% in five crooked jumps, and twice the broadening raised Mo's by 11%. On unrelaxed jumps in PBEsol, a rough second route through the program's own linear response gave the force at the top within about 15% in Cu and Al and 35% in Mo. The single relaxation time is untested, and matters most where electrons and holes nearly cancel.", "lab check": "This method missed its lab check. Against 14 firmly measured effective charges times resistivities, nearly all in noble or simple metals, the main method had the wrong sign in 1 (sodium, whose cold cell distorted), and erred by a factor of 1.7 on average, with a wrong sign counted as tenfold. Against 14 less certain ones it had the wrong sign in 4, and the factor was 3.3. In transition metals its sign was wrong in 3 of 4. Most measurements include the direct force, and laboratories differ severalfold. We found none for Ru, Mo, Rh, Ir, W or a compound.", "host": {"formula": "Ta", "structure": "bcc", "space group": "Im-3m (229)", "a, b and c in r²SCAN, Å": [3.305, 3.305, 3.305]}, "jump": {"sites": "from the Ta site to another", "length, Å": 2.86, "in units of a, b and c": [0.5, 0.5, 0.5]}, "result": {"about": "K is the current's work over the whole jump, divided by the jump's length, the charge e and the current density. It's negative where the atom is pushed along the electrons' flow, towards the anode, and K over the metal's resistivity is the wind's part of this jump's effective charge Z*. The field's direct force isn't in it. An element's measured Z* combines all the jumps that carry it through the crystal, and a solute's also has the flow of vacancies around it.", "the wind's coefficient K, in µΩ·cm, for a current along the jump": {"r²SCAN": 71, "PBEsol": 76, "RPBE": 74, "LAK": 51}, "K with the Fermi level 0.05 eV lower and higher, in r²SCAN": [69, 72], "direction": "As calculated, with the current along the jump, the wind pushes it against the electrons' flow in each method, and their range is 37% of their mean. K's real sign may be the opposite, since this method often had the wrong sign against the few, uncertain measurements in transition metals.", "the size of its mean force at 10 MA/cm², in r²SCAN, eV/µm": 0.071, "the highest energy over the start, with no current, eV": {"r²SCAN": 0.76, "PBEsol": 0.66, "RPBE": 0.59}, "rates": {"about": "The common logarithm of (kT/h) exp(−E/kT), per second, for this jump once the vacancy is there, with the highest energy as E. The prefactor is assumed, so it may be a power of ten or two off. In our tests, larger cells changed such barriers by up to 7%, or by up to about 2.5 powers of ten at 105 °C.", "105 °C": {"r²SCAN": 2.8, "PBEsol": 4.1, "RPBE": 5.0}, "400 °C": {"r²SCAN": 7.5, "PBEsol": 8.2, "RPBE": 8.7}}}, "along the path, in r²SCAN": {"the atom's progress along the jump at each image, Å": [0.04, 0.29, 0.57, 0.85, 1.14, 1.43, 1.72, 2.01, 2.3, 2.57, 2.83], "energy at each image, eV": [0.0, 0.09, 0.28, 0.5, 0.69, 0.76, 0.69, 0.5, 0.28, 0.09, 0.0], "K in each stretch between images, µΩ·cm": [220, 159, 64, -9, -51, -51, -9, 64, 159, 220], "its nearest atoms in r²SCAN, Å": {"at the start": ["3 Ta at 2.86", "1 Ta at 2.88", "2 Ta at 2.89", "1 Ta at 2.97", "2 Ta at 3.18", "1 Ta at 3.19", "2 Ta at 3.32", "1 Ta at 3.33"], "at the top": ["6 Ta at 2.78"]}, "the whole defect's resistivity, µΩ·cm per at.%": {"by our script, with Ziman's formula, along the jump": {"at the start": 10.5, "at the middle image": 9.74}, "at the start, as a mean over directions": {"by that formula": 10.6, "by the program's own solver, in r²SCAN": 10.3}}}, "series": ["The electrons' wind on dissolved Al in conductors for wiring", "The electrons' wind on atoms that jump 2.86 Å into a vacancy of Ta"], "structures, in r²SCAN": {"crystal": {"primitive vectors, Å": [[-1.6527, 1.6527, 1.6527], [1.6527, -1.6527, 1.6527], [1.6527, 1.6527, -1.6527]], "atoms, Å": ["Ta 0 0 0"], "supercell, in primitive vectors": [[4, 0, 0], [0, 4, 0], [0, 0, 4]]}, "the jump's two sites, Å": [[0.0, 0.0, 0.0], [1.6527, 1.6527, 1.6527]], "the atom and its nearest at the start, from its first site": ["Al 0.021 0.021 0.019", "Ta -1.638 -1.637 1.657", "Ta 1.659 -1.638 -1.638", "Ta -1.64 1.659 -1.639", "Ta 1.642 1.638 -1.733", "Ta -1.737 1.638 1.639", "Ta 1.642 -1.733 1.641", "Ta -1.696 -1.699 -1.696", "Ta 0.104 3.197 0.104", "Ta 0.104 0.107 3.2", "Ta 3.204 0.103 0.102", "Ta -0.023 -0.023 -3.301", "Ta -0.022 -3.303 -0.022", "Ta -3.304 -0.024 -0.025", "Ta 0.054 3.242 3.241", "Ta 3.243 0.057 3.243", "Ta 3.246 3.244 0.051"], "the atom and its nearest at the top, from its first site": ["Al 0.826 0.826 0.826", "Ta 1.621 1.618 -1.716", "Ta 0.032 0.034 3.369", "Ta 1.624 -1.715 1.623", "Ta 0.029 3.368 0.03", "Ta 3.37 0.032 0.032", "Ta -1.717 1.621 1.621", "Ta -1.551 1.567 -1.551", "Ta 3.204 0.086 3.204", "Ta 0.083 3.203 3.205", "Ta 1.569 -1.551 -1.552", "Ta -1.552 -1.552 1.572", "Ta 3.205 3.205 0.081", "Ta 3.254 3.254 3.252", "Ta -1.602 -1.602 -1.599", "Ta 1.652 5.034 1.652", "Ta 0.001 -3.382 0.001", "Ta -3.384 -0.001 0", "Ta 5.037 1.654 1.653", "Ta 1.653 1.654 5.038", "Ta 0 -0.001 -3.385"]}, "run_times": ["r²SCAN relaxation of the perfect crystal (1 atoms): 8 s on 8 vCPUs (AMD EPYC).", "r²SCAN relaxations and nudged elastic band in the DFT code, in which at least one calculation stopped for want of memory (63 atoms): 4,100 s on 16 vCPUs (Intel Xeon).", "r²SCAN relaxations and nudged elastic band in the DFT code (63 atoms): 185 s on one H100.", "r²SCAN single points along a jump, with their models in local orbitals, in the DFT code (63 atoms): 1,124 s on 16 vCPUs (AMD EPYC).", "PBEsol stresses of the perfect crystal, for its volume, in the DFT code (1 atoms): 8 s on 8 vCPUs (AMD EPYC).", "PBEsol single points along a jump, with their models in local orbitals, in the DFT code (63 atoms): 1,610 s on 16 vCPUs (Intel Xeon 6975P-C).", "RPBE stresses of the perfect crystal, for its volume, in the DFT code (1 atoms): 8 s on 8 vCPUs (AMD EPYC).", "RPBE single points along a jump, with their models in local orbitals, in the DFT code (63 atoms): 1,443 s on 16 vCPUs (AMD EPYC).", "LAK stresses of the perfect crystal, for its volume, in the DFT code (1 atoms): 8 s on 8 vCPUs (AMD EPYC).", "LAK single points along a jump, with their models in local orbitals, in the DFT code (63 atoms): 1,266 s on 16 vCPUs (AMD EPYC).", "r²SCAN residual resistivity in the DFT code (63 atoms): 415 s on 16 vCPUs (AMD EPYC 9755)."]}